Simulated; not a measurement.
{"formula": "Cu2Cr2O7", "space_group": "C2/c", "property": "magnetic moments under pressure", "method": {"name": "r²SCAN+U (U = 1 eV on Cr), from cells of slightly less and more volume with the shape and atoms relaxed, at 0 K", "program": "dft", "known_error": "In our tests of r²SCAN on three strongly magnetic metals, the net moment's fall with pressure was within 12% of the measured one in two of them, but three times too small in YFe₂, and in 29 crystals whose d ln m/d ln V was 1 or more, another meta-GGA found no magnetic order in half, and typically differed by a factor of two in the rest."}, "notes": ["The remaining notes are on the crystal's structure and ground state.", "r²SCAN binds monovalent Cu in oxides too weakly against divalent Cu and the metal, by about 0.1 eV for each Cu atom in our test against measurement. So it makes Cu₂O unstable against CuO and Cu, though the real one is stable.", "r²SCAN+U can choose the wrong magnetic order, or give one to a crystal that really has none."], "caution": "The crystal's structure or ground state is in some doubt; see the notes after the results.", "values": {"log_moment_slope_with_log_volume": null, "hydrostatic_bulk_modulus_GPa": null}, "structure": {"cell": {"a": 7.367, "b": 8.114, "c": 9.984, "beta": 111.37}, "sites": [["Cu", "8f", 0.1926, 0.0713, 0.4861], ["Cr", "8f", 0.2409, 0.2627, 0.7924], ["O", "4e", 0, 0.6763, 0.25], ["O", "8f", 0.1209, 0.087, 0.1047], ["O", "8f", 0.2196, 0.2558, 0.3638], ["O", "8f", 0.218, 0.4088, 0.1157]], "relaxed_in": "r²SCAN+U (U = 1 eV on Cr)", "starting_structure": "a guess, made by putting other elements into another crystal's structure, and relaxing or resizing it with learned potentials"}, "ground_state": {"method": "r²SCAN+U", "program": "dft", "energy_above_hull_meV_per_atom": 55, "magnetic_order": "ferrimagnetic"}, "notes_on_the_results": {"notes": ["Under pressure the structure rearranges, with atoms moving by up to 0.14 Å, so the numbers that follow may be far off, and don't count as results. With 2% less and more volume (steps of 0.02 in ln V), and the shape and atoms relaxed, in the same magnetic order, the pressure changes by +1.13 and −0.91 GPa, which is a bulk modulus of 51.1 GPa. Each 1% of volume changes a by 0.83%, b by 0.02% and c by 0.15%, and the angles too. The integral of the spin density's size, which is 0.32 μB per atom, changes by +0.62% when squeezed and by −0.34% when stretched, so d ln m/d ln V is −0.24.", "The remaining notes are on the crystal's structure and ground state.", "Another structure of this formula, one built by analogy in space group P-1, lies 26 meV per atom below the crystal.", "The crystal comes out as a metal with its U, which suits insulators: a U favours moments, and an order of charges or orbitals that would open a gap can be missed."]}, "run_times": {"this_property": ["r²SCAN+U relaxation in a fixed cell, 9 runs (22 atoms, 324 k-points, spin-polarised): from 90 s (4 steps) to 3.9 min (10 steps) on 16 vCPUs (AMD EPYC), summing to 25 min."]}}